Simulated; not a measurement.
{"formula": "CsBC2F8", "space_group": "P2_1/m", "property": "spin–orbit splittings at the band edges", "method": {"name": "r²SCAN with spin–orbit coupling", "program": "dft", "known_error": "In our tests on 11 semiconductors with no atom heavier than tellurium, r²SCAN's split-off energies were typically 5% under the measured ones (in Carrier and Wei, arXiv:cond-mat/0403409), while its gaps are usually too narrow, and its spin splittings have had only one test against measurement (Sakano et al., arXiv:1205.3005)."}, "notes": ["The bands, and so the gap, were made self-consistent with spin–orbit coupling, with no atom moved.", "The crystal has an inversion, which with time reversal keeps every level twofold, so no band's spins are split.", "Coordinates of k are in the reciprocal axes of the conventional cell.", "The remaining notes are on the crystal's structure and ground state.", "The gap of a halide in r²SCAN is typically 25 to 35% too narrow, by our tests."], "values": {"r²SCAN_gap_without_the_coupling_eV": 7.29, "r²SCAN_gap_with_the_coupling_eV": 7.3, "valence_top_at": "zone-boundary point k = (0.5, 0, −0.5)", "conduction_bottom_at": "Γ", "valence_spin_splitting_meV": 0, "valence_spin_splitting_coefficient_α_eV_Å": 0, "conduction_spin_splitting_meV": 0, "conduction_spin_splitting_coefficient_α_eV_Å": 0}, "structure": {"cell": {"a": 5.966, "b": 7.516, "c": 8.189, "beta": 101.09}, "sites": [["Cs", "2e", 0.0113, 0.25, 0.2248], ["B", "2e", 0.6815, 0.25, 0.799], ["C", "2e", 0.422, 0.25, 0.8366], ["C", "2e", 0.6874, 0.25, 0.5975], ["F", "2e", 0.4253, 0.25, 1.0041], ["F", "2e", 0.4783, 0.25, 0.4949], ["F", "4f", 0.2018, 0.6061, 0.451], ["F", "4f", 0.2062, 0.5971, 0.1268], ["F", "4f", 0.2953, 0.1057, 0.7757]], "relaxed_in": "r²SCAN", "starting_structure": "a measured one from the Crystallography Open Database"}, "ground_state": {"method": "r²SCAN", "program": "dft", "energy_above_hull_meV_per_atom": 310, "magnetic_order": "none"}, "notes_on_the_results": {"notes": ["Without the coupling, neither edge is a threefold level that lies clear of the other bands, so no split-off energy is given."]}, "run_times": {"this_property": ["r²SCAN+SOC single point with band energies (24 atoms, 30 k-points, with a search for the band edges over many further k-points): 21 s on 16 vCPUs (Intel Xeon)."]}}